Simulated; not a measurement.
{"material": "amorphous SiO₂/largely crystalline HfO₂ with an oxide layer of 75% La and 25% Tc", "family": "dipole layers between amorphous silica and largely crystalline hafnia", "design": {"dopant": "La", "codopant": "Tc", "share": 25}, "added_cations_1e14_per_cm2": {"La": 5.44, "Tc": 1.81}, "method": "Learned potentials made this structure. NEP89 quenched the two films, and PET-MAD relaxed them, and then, with every mass set to 25 u, melted the middle of the stack at 5000 K, held it at 3200 K for 4.5 ps, cooled it to 1400 K in 9 ps and then to 100 K, and relaxed it. r²SCAN at 500 eV (PAW, Γ point, dipole correction) then relaxed it for up to 12 steps, towards 0.12 eV/Å. Atoms tagged 0 stayed where the potentials put them, and those tagged 2 moved as one body. The undoped stacks' and crystalline oxides' values were calculated beforehand in the DFT code, with the same PAW files. A threshold shift is the vacuum step of a blank, which is the same stack with a layer of HfO₂, less this stack's. In trials with Tc alone, no chain of bonds joined the silica to the hafnia in 8 of 11 cells. The shift of such a cell is that of two separate faces with the oxide between them, and not of a bonded gate stack.", "check_against_measurements": "This method missed its check: for six elements, differences between mean shifts were 0.32 V off, where 0.25 was allowed and predicting no change gives 0.44. That supports a large change's direction, and not its size. The other quantities are unchecked. No measured shift was compared for Tc.", "limits": "There is no silicon channel, gate metal or fixed charge, and the layer was put at the interface by hand. The potentials have no explicit long-range electrostatics. PET-MAD's energies favour large dipoles more than r²SCAN's do, so it probably exaggerates differences between layers. The slab's free faces can set its gap. The melt's height is fixed by an assumed volume for each oxide, which the added thickness mostly repeats.", "note": "This is one small glass. Its step scatters from glass to glass by 0.6 to 1.2 V, depending on the layer, so only the mean of many is a prediction. A state's shares are as the DFT code divides it among the atoms, and another division would give other shares.", "zero_of_the_shifts": "The blank only adds HfO₂ to HfO₂, which should shift nothing, yet its vacuum step lies 0.26 ± 0.05 V from that of the stack with no layer, for an unknown cause. So the zero of these shifts is unsure by about that much, and those from the blank were mostly more negative than the measured ones.", "threshold_shift_of_all_cells_V": {"mean": -0.511, "standard_error": 0.071, "cells": 113, "mean_from_the_stack_with_no_layer": -0.247}, "r2SCAN": {"vacuum_step_hafnia_less_silica_eV": -1.871, "slab_gap_eV": 1.232, "highest_filled_state_shares": {"Si": 0.03, "O": 0.93, "Hf": 0.0, "La": 0.03, "Tc": 0.0}, "lowest_empty_state_shares": {"Si": 0.0, "O": 0.45, "Hf": 0.01, "La": 0.03, "Tc": 0.51}, "threshold_shift_V": 0.479, "largest_force_left_eV_per_angstrom": 1.17, "dopants": {"La": {"effective_coordination_number": 5.51, "oxygen_bond_angstrom": 2.425, "share_of_its_oxygens_on_Si": 0.41, "share_of_its_oxygens_on_Hf": 0.59}, "Tc": {"effective_coordination_number": 4.2, "oxygen_bond_angstrom": 1.744, "share_of_its_oxygens_on_Si": 0.0, "share_of_its_oxygens_on_Hf": 0.22}}, "Si_O_Si_bridges": 42, "oxygens_on_one_Si": 12, "O_O_bonds": 0}, "structure_from_the_learned_potentials": {"cell_angstrom": [10.5, 10.5, 30.0], "elements": "Si O O O O O O O O O Si Si O Si O O O O O Si O O Si Si Si O O Si O O O O O Si Si Si Si O O O Si O Si O O Si O Si O O O O O O O Si Si O O Si O Si Si O O Si O O O O O Si Hf Hf O Hf Hf O O O Hf O Hf O O O O O O O O O O O Hf Hf O O O O O O O O O O O Hf O O O Hf O Hf Hf O Hf O O Hf O Hf Hf O O Hf O O Hf O O Hf Hf O Hf O O O Hf O Hf O O Hf O O O La La La La O La O Tc Tc O O O O O O O O O O La O", "tags": "010010000000111110100001100110100011110101010110101010110010011000011110111212122212222222211122112221121221121212111212122211122111212111121221111111111111111111111111", "positions_angstrom": [[1.001, 0.464, 6.256], [1.059, 9.405, 9.964], [0.733, 9.462, 5.629], [10.414, 1.648, 5.915], [6.152, 9.032, 14.926], [9.079, 9.995, 8.593], [3.467, 5.588, 7.468], [7.79, 6.24, 5.268], [2.524, 7.428, 5.643], [0.857, 7.606, 7.581], [3.625, 1.691, 6.72], [9.263, 5.832, 5.851], [9.716, 1.875, 12.263], [5.129, 8.815, 13.626], [7.197, 1.316, 12.653], [7.646, 3.795, 12.18], [7.55, 6.493, 11.572], [1.061, 4.887, 7.818], [3.847, 10.044, 10.134], [0.24, 6.236, 8.211], [2.949, 3.075, 7.206], [9.174, 3.035, 7.948], [0.988, 7.881, 5.978], [8.177, 5.05, 11.287], [2.551, 4.175, 11.239], [4.939, 6.402, 5.32], [7.831, 2.153, 5.89], [0.612, 1.699, 11.383], [0.179, 6.518, 9.806], [4.55, 7.909, 7.4], [5.031, 1.823, 10.275], [6.599, 3.22, 7.948], [0.977, 0.293, 7.862], [2.572, 4.368, 8.081], [8.162, 2.257, 11.78], [0.087, 10.407, 9.115], [0.341, 6.189, 11.391], [7.5, 8.963, 10.446], [10.41, 6.859, 5.258], [8.004, 5.839, 14.684], [3.802, 6.824, 6.435], [8.002, 2.285, 10.157], [9.294, 2.764, 6.324], [7.949, 4.798, 9.693], [5.089, 1.95, 6.052], [6.623, 7.71, 11.018], [2.886, 4.223, 9.647], [7.906, 3.385, 8.925], [1.314, 3.134, 11.386], [3.947, 0.714, 7.953], [5.393, 1.637, 14.921], [9.305, 6.053, 7.475], [10.498, 1.271, 9.964], [6.349, 5.993, 7.43], [1.897, 5.659, 11.654], [4.959, 1.309, 16.425], [7.565, 9.588, 8.924], [6.233, 4.165, 5.493], [2.64, 8.492, 11.826], [6.339, 5.727, 5.823], [6.504, 0.295, 8.698], [4.878, 0.601, 9.283], [2.402, 9.756, 10.875], [2.498, 0.951, 5.808], [7.126, 8.416, 7.905], [6.422, 2.822, 6.361], [9.533, 4.225, 5.598], [9.747, 5.037, 11.66], [5.716, 7.206, 9.753], [3.715, 3.871, 12.245], [5.823, 8.132, 12.33], [5.906, 7.376, 8.135], [1.599, 3.234, 20.496], [8.689, 2.888, 20.563], [3.208, 2.017, 20.52], [8.744, 7.231, 24.313], [5.102, 8.52, 20.562], [1.74, 8.486, 22.729], [3.576, 9.742, 21.142], [1.743, 0.511, 22.923], [3.493, 9.898, 23.212], [5.242, 8.486, 22.731], [7.004, 5.338, 19.346], [10.496, 6.082, 24.737], [3.493, 3.275, 24.684], [8.743, 5.759, 22.927], [10.493, 8.521, 24.685], [5.241, 3.235, 22.727], [6.989, 3.274, 24.683], [6.992, 8.524, 24.688], [3.494, 0.835, 24.737], [1.84, 0.625, 11.709], [9.479, 9.555, 14.261], [3.68, 6.114, 17.49], [3.493, 4.646, 23.212], [10.493, 9.896, 23.215], [6.417, 0.805, 17.083], [7.024, 4.327, 21.081], [10.494, 3.273, 24.682], [6.992, 0.834, 24.742], [1.743, 3.236, 22.727], [6.977, 9.45, 20.988], [5.1, 1.256, 19.308], [3.494, 6.084, 24.74], [3.52, 4.448, 21.114], [8.742, 8.486, 22.731], [5.245, 0.51, 22.923], [6.917, 0.391, 19.136], [3.219, 7.479, 20.108], [5.242, 5.76, 22.924], [8.756, 4.3, 19.04], [6.992, 9.896, 23.217], [4.018, 2.488, 17.079], [1.744, 7.231, 24.311], [5.166, 2.813, 20.661], [7.617, 3.336, 15.833], [3.768, 5.67, 19.482], [8.742, 0.51, 22.928], [5.554, 9.13, 18.733], [5.244, 1.981, 24.311], [8.427, 6.742, 19.752], [8.743, 1.982, 24.312], [5.242, 7.231, 24.313], [6.991, 6.085, 24.737], [10.498, 2.002, 20.523], [2.269, 7.306, 13.356], [1.554, 0.74, 14.68], [10.494, 0.834, 24.738], [1.744, 1.983, 24.311], [1.81, 4.9, 19.171], [10.467, 9.746, 21.096], [3.21, 1.154, 18.59], [6.991, 4.647, 23.212], [6.96, 1.755, 20.849], [10.494, 4.647, 23.212], [3.929, 0.041, 16.832], [10.464, 4.556, 21.032], [1.975, 10.092, 18.987], [8.905, 8.534, 20.528], [1.746, 5.761, 22.921], [1.776, 8.863, 20.552], [3.489, 8.525, 24.683], [8.742, 3.236, 22.729], [10.309, 5.701, 19.23], [5.593, 6.627, 20.037], [5.401, 4.803, 15.049], [0.404, 9.289, 16.751], [10.233, 6.966, 15.275], [7.562, 0.589, 14.885], [2.284, 4.52, 16.664], [4.639, 8.323, 16.704], [0.134, 5.754, 17.241], [10.326, 0.667, 18.383], [1.664, 5.842, 14.802], [6.961, 4.893, 15.682], [0.343, 10.192, 15.212], [5.258, 4.173, 19.136], [9.74, 0.963, 15.993], [6.86, 5.748, 17.238], [8.574, 9.584, 18.908], [0.241, 7.227, 12.61], [8.389, 1.734, 18.848], [0.322, 7.522, 19.941], [1.378, 8.563, 14.587], [4.074, 7.713, 14.283], [1.636, 2.404, 18.421], [4.715, 1.805, 12.531], [4.443, 10.175, 13.217]]}, "structure_after_r2SCAN": {"cell_angstrom": [10.5, 10.5, 30.0], "elements": "Si O O O O O O O O O Si Si O Si O O O O O Si O O Si Si Si O O Si O O O O O Si Si Si Si O O O Si O Si O O Si O Si O O O O O O O Si Si O O Si O Si Si O O Si O O O O O Si Hf Hf O Hf Hf O O O Hf O Hf O O O O O O O O O O O Hf Hf O O O O O O O O O O O Hf O O O Hf O Hf Hf O Hf O O Hf O Hf Hf O O Hf O O Hf O O Hf Hf O Hf O O O Hf O Hf O O Hf O O O La La La La O La O Tc Tc O O O O O O O O O O La O", "tags": "010010000000111110100001100110100011110101010110101010110010011000011110111212122212222222211122112221121221121212111212122211122111212111121221111111111111111111111111", "positions_angstrom": [[1.001, 0.464, 6.256], [1.076, 9.475, 9.978], [0.733, 9.462, 5.629], [10.414, 1.648, 5.915], [6.1, 9.051, 14.904], [9.079, 9.995, 8.593], [3.467, 5.588, 7.468], [7.79, 6.24, 5.268], [2.524, 7.428, 5.643], [0.857, 7.606, 7.581], [3.625, 1.691, 6.72], [9.263, 5.832, 5.851], [9.707, 1.902, 12.236], [5.077, 8.873, 13.596], [7.173, 1.299, 12.556], [7.651, 3.798, 12.169], [7.465, 6.493, 11.584], [1.061, 4.887, 7.818], [3.905, 10.151, 10.18], [0.24, 6.236, 8.211], [2.949, 3.075, 7.206], [9.174, 3.035, 7.948], [0.988, 7.881, 5.978], [8.153, 5.078, 11.296], [2.476, 4.29, 11.227], [4.939, 6.402, 5.32], [7.831, 2.153, 5.89], [0.598, 1.802, 11.335], [0.091, 6.538, 9.784], [4.55, 7.909, 7.4], [5.062, 1.951, 10.148], [6.599, 3.22, 7.948], [0.977, 0.293, 7.862], [2.572, 4.368, 8.081], [8.158, 2.269, 11.746], [0.078, 10.44, 9.112], [0.291, 6.295, 11.357], [7.479, 8.96, 10.448], [10.41, 6.859, 5.258], [7.471, 6.097, 14.464], [3.802, 6.824, 6.435], [7.992, 2.276, 10.136], [9.294, 2.764, 6.324], [7.996, 4.797, 9.704], [5.089, 1.95, 6.052], [6.57, 7.723, 11.01], [2.87, 4.268, 9.653], [7.906, 3.385, 8.925], [1.2, 3.283, 11.34], [3.947, 0.714, 7.953], [5.347, 2.064, 14.703], [9.305, 6.053, 7.475], [10.488, 1.322, 9.932], [6.349, 5.993, 7.43], [1.846, 5.793, 11.622], [4.877, 1.892, 16.218], [7.565, 9.588, 8.924], [6.233, 4.165, 5.493], [2.637, 8.677, 11.865], [6.339, 5.727, 5.823], [6.504, 0.295, 8.698], [4.912, 0.661, 9.248], [2.421, 9.888, 10.85], [2.498, 0.951, 5.808], [7.126, 8.416, 7.905], [6.422, 2.822, 6.361], [9.533, 4.225, 5.598], [9.697, 5.184, 11.78], [5.679, 7.212, 9.747], [3.618, 3.97, 12.25], [5.738, 8.159, 12.306], [5.906, 7.376, 8.135], [1.456, 4.012, 20.289], [8.536, 3.663, 20.335], [3.078, 2.802, 20.28], [8.583, 8.005, 24.091], [4.938, 9.264, 20.373], [1.579, 9.259, 22.506], [3.417, 10.496, 20.935], [1.582, 1.284, 22.701], [3.332, 10.671, 22.99], [5.082, 9.259, 22.508], [6.832, 6.124, 19.137], [10.335, 6.855, 24.514], [3.332, 4.048, 24.461], [8.582, 6.532, 22.704], [10.332, 9.295, 24.463], [5.08, 4.008, 22.505], [6.828, 4.047, 24.46], [6.831, 9.297, 24.466], [3.333, 1.608, 24.515], [1.898, 0.801, 11.619], [9.26, 9.437, 14.56], [3.508, 6.804, 17.314], [3.332, 5.42, 22.99], [10.332, 10.67, 22.992], [6.309, 1.326, 16.883], [6.854, 5.092, 20.857], [10.333, 4.046, 24.459], [6.831, 1.608, 24.519], [1.582, 4.01, 22.505], [6.836, 10.218, 20.77], [5.002, 2.045, 19.077], [3.333, 6.857, 24.517], [3.346, 5.219, 20.909], [8.581, 9.259, 22.508], [5.084, 1.283, 22.7], [6.785, 1.112, 18.966], [3.066, 8.285, 19.796], [5.081, 6.534, 22.701], [8.558, 5.065, 18.808], [6.832, 10.67, 22.994], [3.974, 3.132, 16.814], [1.584, 8.004, 24.088], [5.041, 3.584, 20.439], [7.039, 3.999, 16.188], [3.589, 6.432, 19.296], [8.581, 1.283, 22.705], [5.411, 9.872, 18.573], [5.083, 2.755, 24.088], [8.262, 7.506, 19.519], [8.582, 2.755, 24.09], [5.081, 8.005, 24.09], [6.83, 6.858, 24.514], [10.363, 2.784, 20.255], [2.168, 7.476, 13.338], [1.302, 0.815, 14.368], [10.333, 1.607, 24.515], [1.583, 2.756, 24.088], [1.636, 5.649, 18.97], [10.305, 10.513, 20.87], [3.107, 1.892, 18.382], [6.83, 5.42, 22.99], [6.824, 2.521, 20.662], [10.333, 5.42, 22.989], [3.786, 0.699, 16.67], [10.286, 5.316, 20.802], [1.811, 10.931, 18.88], [8.765, 9.282, 20.3], [1.585, 6.534, 22.698], [1.611, 9.618, 20.349], [3.328, 9.298, 24.46], [8.581, 4.009, 22.506], [10.134, 6.459, 18.968], [5.41, 7.366, 19.886], [4.836, 5.294, 15.13], [0.786, 9.966, 16.784], [9.832, 7.004, 14.801], [7.339, 0.577, 14.764], [2.246, 5.041, 16.494], [4.426, 8.904, 16.649], [-0.133, 6.412, 16.989], [10.199, 1.432, 18.192], [1.432, 5.964, 14.564], [6.42, 5.479, 15.689], [0.242, 10.307, 15.179], [5.084, 4.937, 18.913], [9.565, 1.12, 15.729], [6.475, 6.645, 17.053], [8.46, 10.326, 18.673], [0.173, 7.452, 12.459], [8.248, 2.476, 18.644], [0.157, 8.291, 19.683], [1.158, 8.681, 14.582], [3.931, 7.893, 14.263], [1.539, 3.149, 18.124], [4.645, 1.91, 12.364], [4.547, 10.325, 13.275]]}, "run_times": ["melt and quench of 2 cells with the learned potential PET-MAD, 64 runs (168 atoms): 2,134 to 11,784 s each on 4 vCPUs (AMD EPYC, Intel Xeon).", "r²SCAN relaxation, 128 runs (168 atoms): 155 to 1,141 s each on 16 vCPUs (AMD EPYC, Intel Xeon).", "HSE06 single point, 4 runs (168 atoms): 984 to 2,833 s each on 16 vCPUs (AMD EPYC, Intel Xeon)."]}